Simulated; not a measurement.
{"formula": "C14H28Cu2O20", "space_group": "P-1", "property": "surface energy and band edges", "of": {"face": "(0 1 0)", "termination": "HO (out of H2O), with H (out of H2O) at 0.14 Å and H at 0.33 Å beneath it as cut"}, "method": {"name": "r²SCAN+rVV10 on a slab, with HSE06 for the band edges that are marked so", "program": "dft", "known_error": "Magnets with a gap are untested, and on ten faces of other crystals ionisation energies were on average 0.8 eV too low in r²SCAN and 0.4 eV off in HSE06, and up to 1.7 and 1.1 too low."}, "notes": ["The slab was started in the crystal's magnetic order, and no other was tried at the face.", "The band edges are the crystal's own, and leave out the face's states in the gap.", "Layers, chains or molecules can stay where the learned potential left them, with forces under the limit, so the outer atoms' moves are unsure.", "The moments are sizes, for each element's outermost atoms, however deep those lie. Each is within a sphere whose radius is about 0.4 of its atom's shortest bond, so a change in that bond at the face changes the value by that alone.", "The cut isn't flat, but goes round some atoms.", "The cut breaks only hydrogen bonds, 9.0 H···O (1.61 to 1.99 Å) per nm², for the two new faces together.", "The slab's atoms weren't shaken in DFT, so any distortion that orders the orbitals at the face may have been missed. In our tests with a U on six faces whose ions have a choice of orbitals, shaking lowered two surface energies, by 12 and 23%.", "The slab is bare and stoichiometric. A learned potential (PET-OMat) chose its cut and starting positions, from which r²SCAN+rVV10 relaxed it, with its middle held. A reconstruction may have been missed.", "The remaining notes are on the crystal's structure and ground state.", "r²SCAN binds monovalent Cu in oxides too weakly against divalent Cu and the metal, by about 0.1 eV for each Cu atom in our test against measurement. So it makes Cu₂O unstable against CuO and Cu, though the real one is stable.", "Without a U, the gap in r²SCAN+rVV10 of a compound with moments on an open d shell can be several times too narrow.", "r²SCAN+rVV10 can choose the wrong magnetic order, or give one to a crystal that really has none."], "caution": "Some of these results are doubtful; see the notes after them.", "values": {"surface_energy_J_per_m2": 0.29, "ionisation_energy_eV": 5.68, "electron_affinity_eV": 4.17, "ionisation_energy_hse06_eV": 6.22, "electron_affinity_hse06_eV": 2.9, "gap_at_face_eV": 1.25, "filled_surface_states_above_valence_top_eV": 0.16, "empty_surface_states_below_conduction_bottom_eV": 0.1, "tensile_surface_stress_averaged_over_directions_N_per_m": 0.6, "outer_atoms_move_out_from_slab_middle_A": {"H": 0.34, "O": -0.4}, "moment_within_spheres_of_topmost_atoms_μB": {"Cu": 0.71}, "their_moment_within_spheres_in_the_crystal_μB": {"Cu": 0.73}}, "structure": {"cell": {"a": 7.166, "b": 8.143, "c": 9.439, "alpha": 83.87, "beta": 79.03, "gamma": 76.42}, "sites": [["Cu", "2i", 0.2109, 0.2045, 0.4143], ["H", "2i", -0.0373, 0.6109, 0.9186], ["H", "2i", 0.0736, 0.7248, 0.7169], ["H", "2i", 0.0886, 0.8919, 0.6164], ["H", "2i", 0.1034, 0.4938, 0.8058], ["H", "2i", 0.2105, 0.4931, 0.2719], ["H", "2i", 0.3107, 0.6398, 0.8959], ["H", "2i", 0.3469, 0.2575, 0.8649], ["H", "2i", 0.3882, 0.6719, 0.0303], ["H", "2i", 0.409, 0.113, 0.1005], ["H", "2i", 0.3806, 0.3609, 0.1839], ["H", "2i", 0.3429, 0.4696, 0.6151], ["H", "2i", 0.464, 0.58, 0.3202], ["H", "2i", 0.4845, 0.6919, 0.5875], ["H", "2i", 0.4694, 0.8485, 0.4678], ["C", "2i", 0.0178, 0.9588, 0.069], ["C", "2i", 0.1092, 0.1446, 0.8572], ["C", "2i", 0.1137, 0.2109, 0.7031], ["C", "2i", 0.1788, 0.983, 0.126], ["C", "2i", 0.2649, 0.8718, 0.2458], ["C", "2i", 0.2527, 0.1764, 0.9222], ["C", "2i", 0.287, 0.0957, 0.0561], ["O", "2i", 0.0534, 0.7817, 0.6213], ["O", "2i", 0.0956, 0.5864, 0.8679], ["O", "2i", 0.1166, 0.363, 0.6696], ["O", "2i", 0.132, 0.1027, 0.6099], ["O", "2i", 0.2501, 0.3751, 0.2486], ["O", "2i", 0.2912, 0.7139, 0.2363], ["O", "2i", 0.3222, 0.9397, 0.3383], ["O", "2i", 0.4156, 0.6789, 0.9251], ["O", "2i", 0.4313, 0.5159, 0.6566], ["O", "2i", 0.4725, 0.2001, 0.4461]], "relaxed_in": "r²SCAN+rVV10", "starting_structure": "a measured one from the Crystallography Open Database", "slab": {"atoms": 192, "thickness_A": 23.7, "surface_cell": {"a": 7.17, "b": 9.44, "gamma": 101.0}}}, "ground_state": {"method": "r²SCAN+rVV10", "program": "dft", "energy_above_hull_meV_per_atom": 99, "magnetic_order": "ferromagnetic", "kind_of_order_is_decided_in_this_method": false}, "notes_on_the_results": {"notes": ["Relaxing moves O atoms by up to 1.0 Å, so the values are of a face that has rearranged, and may no longer end as it was cut.", "Another cut of this face gives 0.28 J/m².", "The remaining notes are on the crystal's structure and ground state.", "The crystal's relaxation moved far from the starting structure.", "Its volume ends 11% smaller than in the measured structure from which it began. The calculation leaves out thermal and zero-point expansion.", "The magnetic order is undecided, since the lowest states are too close to rank with confidence.", "The gap depends on the order: in r²SCAN+rVV10 and on the same k-points, another state, with opposed spins and no net moment, has a gap that is 0.09 eV wider."]}, "run_times": {"this_property": ["The learned potential PET-OMat, first guess at the structure, which DFT may not use (64 atoms): 33 s on 4 vCPUs (AMD EPYC).", "The learned potential PET-OMat, screening and relaxations of candidate slabs, 6 runs: from 10 s (at most 96 atoms) to 41 min (at most 200 atoms, 14 faces) on 16 vCPUs (AMD EPYC), summing to 63 min.", "r²SCAN+rVV10 relaxation in a fixed cell, 8 runs (spin-polarised, cell with vacuum): from 2.1 min (128 atoms, 6 k-points, 13 steps) to 5.8 min (320 atoms, 3 k-points, 12 steps) on 16 vCPUs (AMD EPYC), summing to 24 min.", "r²SCAN+rVV10 single point, 14 runs (spin-polarised): from 12 s (64 atoms, 24 k-points) to 3.2 min (320 atoms, 6 k-points, cell with vacuum) on 16 vCPUs, summing to 16 min.", "r²SCAN+rVV10 single point with band energies, 5 runs (spin-polarised): from 17 s (64 atoms, 18 k-points, bands at 1 k-point) to 5.8 min (320 atoms, 6 k-points, bands at 11 k-points, cell with vacuum) on 16 vCPUs (AMD EPYC), summing to 16 min.", "HSE06 single point with band energies (64 atoms, 18 k-points, bands at 1 k-point, spin-polarised): 57 s on 32 vCPUs (AMD EPYC).", "HSE06 single point, 3 runs (128 atoms, 4 k-points, spin-polarised, cell with vacuum): 2.6 to 4.1 min each on 16 vCPUs (AMD EPYC), summing to 9.9 min.", "Together these used 35 vCPU-hours.", "These runs were for 4 cuts of its faces together."]}}